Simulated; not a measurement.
{"formula": "C6H4CoN4O2", "space_group": "P2_12_12_1", "property": "electric field gradients and quadrupole couplings", "method": {"name": "r²SCAN+rVV10", "program": "dft", "known_error": "In our tests on 74 crystals, none a known magnet or with a U, 83 quadrupole couplings lay typically 10% from the measured ones, but small ones can be far off, and in four salts with nearly degenerate d orbitals Fe's Mössbauer splittings were mostly 1.6 to 3 times too large."}, "notes": ["The gradients are for atoms at rest. Vzz is the tensor's principal value of largest size. A coupling is the size of eQVzz/h, for the isotope's tabulated quadrupole moment Q (Stone, IAEA, INDC(NDS)-0833, 2021). A site's number counts its element's sites in the structure's order.", "The gradients are those of the magnetic state, whose order, uneven filling of the orbitals or slight distortion can give a site a gradient or an asymmetry that the structure's symmetry forbids. Where it makes a site's atoms differ, the largest is given. An NQR line leaves out the hyperfine field of that order, which would split it.", "Our tests had no ²H, and no ¹⁴N in a molecule. Where water or a CH₃, NH₃ or NH₄ group turns, a measured coupling is an average, and can be far smaller.", "The remaining notes are on the crystal's structure and ground state.", "r²SCAN makes azides too stable beside N₂. So an azide can seem stable though the real one would release energy by giving off N₂.", "Without a U, the gap in r²SCAN+rVV10 of a compound with moments on an open d shell can be several times too narrow.", "r²SCAN+rVV10 can choose the wrong magnetic order, or give one to a crystal that really has none."], "caution": "Some of these results are doubtful; see the notes after them.", "values": {"sites": {"Co": {"Vzz_1e21_V_per_m2": -8.37, "asymmetry": 0.11, "Vzz_axis": "at 32° to its shortest bond (to O)", "isotope": "59Co", "quadrupole_coupling_size_MHz": 85.0, "highest_NQR_line_MHz": 18.2}, "C1": {"Vzz_1e21_V_per_m2": 3.17, "asymmetry": 0.87}, "C2": {"Vzz_1e21_V_per_m2": 3.46, "asymmetry": 0.36}, "C3": {"Vzz_1e21_V_per_m2": 2.53, "asymmetry": 0.38}, "C4": {"Vzz_1e21_V_per_m2": 3.24, "asymmetry": 0.81}, "C5": {"Vzz_1e21_V_per_m2": 3.13, "asymmetry": 0.06}, "C6": {"Vzz_1e21_V_per_m2": 4.18, "asymmetry": 0.07}, "O1": {"Vzz_1e21_V_per_m2": -11.2, "asymmetry": 0.84, "isotope": "17O", "quadrupole_coupling_size_MHz": 6.93, "highest_NQR_line_MHz": 1.88}, "O2": {"Vzz_1e21_V_per_m2": -12.6, "asymmetry": 0.6, "isotope": "17O", "quadrupole_coupling_size_MHz": 7.79, "highest_NQR_line_MHz": 2.2}, "N1": {"Vzz_1e21_V_per_m2": 7.4, "asymmetry": 0.17, "isotope": "14N", "quadrupole_coupling_size_MHz": 3.66, "highest_NQR_line_MHz": 2.9}, "N2": {"Vzz_1e21_V_per_m2": -6.5, "asymmetry": 0.18, "isotope": "14N", "quadrupole_coupling_size_MHz": 3.21, "highest_NQR_line_MHz": 2.55}, "N3": {"Vzz_1e21_V_per_m2": -0.86, "asymmetry": 0.35, "isotope": "14N", "quadrupole_coupling_size_MHz": 0.425, "highest_NQR_line_MHz": 0.356}, "N4": {"Vzz_1e21_V_per_m2": -1.62, "asymmetry": 0.9, "isotope": "14N", "quadrupole_coupling_size_MHz": 0.803, "highest_NQR_line_MHz": 0.782}, "H1": {"Vzz_1e21_V_per_m2": 2.78, "asymmetry": 0.07, "isotope": "2H", "quadrupole_coupling_size_MHz": 0.192, "highest_NQR_line_MHz": 0.148}, "H2": {"Vzz_1e21_V_per_m2": 2.82, "asymmetry": 0.06, "isotope": "2H", "quadrupole_coupling_size_MHz": 0.195, "highest_NQR_line_MHz": 0.149}, "H3": {"Vzz_1e21_V_per_m2": 2.8, "asymmetry": 0.03, "isotope": "2H", "quadrupole_coupling_size_MHz": 0.193, "highest_NQR_line_MHz": 0.146}, "H4": {"Vzz_1e21_V_per_m2": 2.87, "asymmetry": 0.05, "isotope": "2H", "quadrupole_coupling_size_MHz": 0.198, "highest_NQR_line_MHz": 0.151}}}, "structure": {"cell": {"a": 5.948, "b": 9.765, "c": 12.542}, "sites": [["Co", "4a", 0.1901, 0.1797, 0.4924], ["C", "4a", 0.0214, 0.5411, 0.4873], ["C", "4a", 0.0599, 0.6431, 0.8144], ["C", "4a", 0.0532, 0.609, 0.698], ["C", "4a", 0.0991, 0.0125, 0.8391], ["C", "4a", 0.178, 0.6384, 0.5179], ["C", "4a", 0.1967, 0.6718, 0.6251], ["O", "4a", 0.0935, 0.0912, 0.6281], ["O", "4a", 0.2123, 0.7217, 0.846], ["N", "4a", 0.1151, 0.6853, 0.0743], ["N", "4a", 0.1125, 0.9773, 0.9421], ["N", "4a", 0.1383, 0.6739, 0.1697], ["N", "4a", 0.1616, 0.6606, 0.2596], ["H", "4a", 0.0031, 0.5105, 0.4047], ["H", "4a", 0.2097, 0.9598, 0.7843], ["H", "4a", 0.18, 0.2548, 0.153], ["H", "4a", 0.2159, 0.3151, 0.9579]], "relaxed_in": "r²SCAN+rVV10", "starting_structure": "a measured one from the Crystallography Open Database"}, "ground_state": {"method": "r²SCAN+rVV10", "program": "dft", "energy_above_hull_meV_per_atom": 276, "magnetic_order": "antiferromagnetic"}, "notes_on_the_results": {"notes": ["Among the atoms of Co, Vzz lies along 4 different directions.", "By Löwdin's projections, Co's d orbitals hold 7.30 electrons, and dxy + dx²−y² − (dxz + dyz)/2 − dz² is −0.31, with z along the axis of Vzz. These counts move charge from anions to cations, so they compare only between sites with like neighbours, and to about 0.03 electron. A positive imbalance makes Vzz more positive, but uneven p orbitals, which aren't counted, often outweigh it.", "Where the asymmetry is near 1, Vzz's sign and axis say little.", "The remaining notes are on the crystal's structure and ground state.", "Its volume ends 6% smaller than in the measured structure from which it began."]}, "run_times": {"this_property": ["r²SCAN+rVV10 single point with electric field gradients (68 atoms, 60 k-points, spin-polarised): 3.4 min on 16 vCPUs (AMD EPYC).", "r²SCAN+rVV10 single point (68 atoms, 60 k-points, spin-polarised): 3.6 min on 16 vCPUs (AMD EPYC).", "Together these used 1.9 vCPU-hours."]}}